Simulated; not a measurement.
{"formula": "CeMgTl", "space_group": "P-62m", "property": "surface energy and work function", "of": {"face": "(1 0 -1 0)", "termination": "Ce, with Tl at 0.62 Å beneath it as cut"}, "method": {"name": "r²SCAN on a slab", "program": "dft", "known_error": "In our r²SCAN tests on four faces of Fe and Ni, work functions were 0.25 to 1.0 eV too low, and Fe's mean surface energy matched measurement; other magnets' are untested."}, "notes": ["The slab was started in the crystal's magnetic order, and no other was tried at the face.", "Its f electrons can settle in other orbitals than the crystal's, which isn't checked directly. In our tests that moved a metal's surface energy by about 0.1 J/m², and made an oxide's far too high.", "The surface stress is rough: in our test on one face of a metal, it went from 0.8 to 1.9 N/m with the mesh and the thickness.", "The moments are sizes, for each element's outermost atoms, however deep those lie. Each is within a sphere whose radius is about 0.4 of its atom's shortest bond, so a change in that bond at the face changes the value by that alone.", "The cut breaks 10.7 Ce–Ce (4.01 Å), 10.7 Ce–Mg (3.52 Å), 10.7 Ce–Tl (3.33 Å) and 5.4 Mg–Tl (3.01 Å) bonds per nm², for the two new faces together.", "The slab is bare and stoichiometric. A learned potential (PET-OMat) chose its cut and starting positions, from which r²SCAN relaxed it. A reconstruction may have been missed, and no other thickness was tried.", "The values leave out spin–orbit coupling.", "The remaining notes are on the crystal's structure and ground state.", "r²SCAN leaves the 4f electron of trivalent Ce at the Fermi level, which can make an insulator a metal. A partly filled 4f shell has several states in r²SCAN, and a calculation can end in one that is up to 0.1 eV per atom above the lowest.", "r²SCAN can give a metal moments that are too large, or that the real one lacks, and can choose the wrong order."], "caution": "Some of these results are doubtful; see the notes after them.", "structure": {"cell": {"a": 7.777, "c": 4.794}, "sites": [["Ce", "3f", 0.4262, 0, 0], ["Mg", "3g", 0.7584, 0, 0.5], ["Tl", "1a", 0, 0, 0], ["Tl", "2d", "1/3", "2/3", 0.5]], "relaxed_in": "r²SCAN", "starting_structure": "a measured one from the Crystallography Open Database", "slab": {"atoms": 36, "thickness_A": 13.5, "surface_cell": {"a": 7.78, "b": 9.59, "gamma": 90.0}}}, "values": {"surface_energy_J_per_m2": 1.08, "work_function_eV": 3.02, "tensile_surface_stress_averaged_over_directions_N_per_m": 0.9, "outer_atoms_move_out_from_slab_middle_A": {"Ce": -0.16}, "moment_within_spheres_of_topmost_atoms_μB": {"Ce": 1.28}, "their_moment_within_spheres_in_the_crystal_μB": {"Ce": 1.09}}, "ground_state": {"method": "r²SCAN", "program": "dft", "energy_above_hull_meV_per_atom": 0, "magnetic_order": "antiferromagnetic"}, "notes_on_the_results": {"notes": ["Those differ slightly, which adds to the error of any difference between the runs, and can by itself fail a check.", "The final run, on a finer mesh than the relaxation's, leaves forces of up to 0.16 eV/Å, so the moves are rough.", "The remaining notes are on the crystal's structure and ground state.", "Spin–orbit coupling takes the ground state's density of states at the Fermi level from 0.06 to 0.09 per eV per atom."]}, "run_times": {"this_property": ["The learned potential PET-OMat, first guess at the structure, which DFT may not use (18 atoms): 9 s on 4 vCPUs (Intel Xeon).", "The learned potential PET-OMat, screening and relaxations of candidate slabs, 5 runs: from 49 s (at most 96 atoms, 1 face) to 2.9 min (at most 96 atoms, 9 faces) on 16 vCPUs (AMD EPYC), summing to 7.6 min.", "r²SCAN relaxation in a fixed cell, with its SCF unconverged, 4 runs (spin-polarised, cell with vacuum): from 17 min (36 atoms, 20 k-points) to 2.5 h (54 atoms, 15 k-points) on 16 vCPUs, summing to 4.4 h.", "r²SCAN relaxation in a fixed cell, 2 runs (36 atoms, spin-polarised, cell with vacuum): 75 min (25 k-points, 7 steps) and 2.1 h (20 k-points, 6 steps) on 32 vCPUs (Intel Xeon).", "r²SCAN single point, with its SCF unconverged, 2 runs (36 atoms, spin-polarised, cell with vacuum): 47 min (42 k-points) and 4.2 h (49 k-points) on 16 vCPUs.", "r²SCAN single point, 2 runs (36 atoms, spin-polarised, cell with vacuum): 65 min (49 k-points) and 4.6 h (42 k-points) on 32 vCPUs (Intel Xeon).", "r²SCAN single point, 2 runs (18 atoms, spin-polarised): 2.4 min (7×7×7 k-mesh) and 9.3 min (420 k-points) on 16 vCPUs.", "r²SCAN relaxation in a fixed cell (54 atoms, 15 k-points, spin-polarised, cell with vacuum, 10 steps): 22 min on 16 vCPUs (Intel Xeon).", "r²SCAN single point, 2 runs (spin-polarised): 3.4 min (18 atoms, 476 k-points) and 23 min (54 atoms, 28 k-points, cell with vacuum) on 16 vCPUs.", "r²SCAN relaxation in a fixed cell, out of memory (54 atoms, 15 k-points, spin-polarised, cell with vacuum): 2 s on 32 vCPUs (Intel Xeon).", "Together these used 457 vCPU-hours.", "These runs were for 4 cuts of its faces together."]}}